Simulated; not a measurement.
{"formula": "ZrAuB", "space_group": "Cmcm", "property": "optical response and colour of a metal", "method": {"name": "r²SCAN", "program": "dft", "known_error": "In our tests on 21 metals, its reflectance near 633 nm missed the measured one by 4 percentage points in the median, but by 19 to 28 in copper, TiN and AuAl₂, and in an earlier test by 38 in VN."}, "notes": ["The spectrum is that of independent particles, without local fields or spin–orbit coupling. The free electrons' damping isn't calculated, but taken as 0.1 eV. The transitions between bands are smeared by 0.1 eV, and their lifetimes, which would smooth peaks and dips, are left out.", "A reflectance is a flat surface's at normal incidence, and the colour is that of its mirror reflection in daylight. They and ε are means over polarisations. The film is free-standing and has that mean ε, and the sunlight is AM1.5G. The sphere is far smaller than the wavelength, and a value for a range is a mean over photon energy. The dip is the lowest clear local minimum from 390 to 750 nm, and its place is only rough.", "r²SCAN puts the filled d bands of Au too high, so any transitions from them begin too low, in a true metal by some tenths of an eV.", "The lowest plasmon is taken as the first energy at which ε₁ rises through zero with an ε₂ under 2, or under 5 if that zero is sharp. The strongest peak of energy loss can lie far higher. Over 8 eV ε₁ often grazes zero, so the plasmon can be many eV wide, and another zero could have counted. Its energy hasn't been tested against measurement."], "values": {"unscreened_plasma_energy_of_free_electrons_eV": 4.17, "least_unscreened_plasma_energy_over_polarisations_eV": 2.37, "polarisation_of_plasmon_and_onset": "along a", "lowest_plasmon_eV": 15.7, "interband_onset_eV": null, "reflectance_percent": {"450 nm": 46, "550 nm": 45, "633 nm": 51, "650 nm": 52}, "permittivity_at_633_nm": {"ε1": 3.1, "ε2": 19}, "dip_in_reflectance": {"wavelength_nm": 490, "reflectance_percent": 43}, "interband_ε2": {"0.5 eV": 25, "0.75 eV": 19, "1 eV": 22, "1.25 eV": 21, "1.5 eV": 21, "2 eV": 18, "3 eV": 17, "5 eV": 11}, "colour_CIELAB": {"L*": 74, "a*": 4, "b*": 1, "C*": 5}, "sunlight_absorbed_by_an_opaque_piece_percent": 48, "daylight_through_a_10_nm_film_percent": 28, "width_of_hyperbolic_range_eV": 0.01, "absorption_of_a_small_sphere_in_water_um2_per_um3": {"400 to 700 nm": 13, "700 to 1350 nm": 5.3}, "mean_interband_ε2_from_800_to_2500_nm": 21}, "structure": {"cell": {"a": 3.607, "b": 14.801, "c": 3.242}, "sites": [["Zr", "4c", 0, 0.0901, 0.25], ["Au", "4c", 0, 0.3006, 0.25], ["B", "4c", 0, 0.4727, 0.25]], "relaxed_in": "r²SCAN", "starting_structure": "a calculated one from the Alexandria database"}, "ground_state": {"method": "r²SCAN", "program": "dft", "energy_above_hull_meV_per_atom": 75, "magnetic_order": "none"}, "notes_on_the_results": {"notes": ["The free electrons' plasma energy is 4.17 eV (5.1 along a, 2.4 along b and 4.5 along c). The plasmon is given for light polarised along a, where the crystal conducts best. That polarisation's ε₁ first rises through zero at 1.14 eV, but with an ε₂ of 22 that is too damped to count as a plasmon. The lowest zero that is sharp, or has little loss, is the plasmon at 15.70 eV.", "Up to 8 eV, the mean ε₂ of the transitions between bands has a local peak of 12 at 5.2 eV. For light polarised along a, the ε₂ of the transitions between bands is already over 1 at 0.3 eV, the lowest energy that is looked at, so no onset is given. A clear window, in which it stays under 1 just above the plasmon, is looked for only where the plasmon lies under 5 eV.", "At 633 nm, by axis, ε is −4.6 + 17i along a, 8.4 + 23i along b and 5.6 + 16i along c. Depending on the polarisation, it reflects 57% along a, 52% along b and 46% along c, a contrast of 11 points.", "The absorption of a small sphere of it in water has no strong, clear peak between 0.5 and 5 eV, but rises to 40 μm² per μm³ by 5 eV. The sphere's plasmon needs ε₁ near −3.5 and a small ε₂.", "From 3.37 eV to 4.56 eV, ε₁ is negative for one polarisation and positive for another, and that is the widest of several such stretches. But to count as hyperbolic it has to be larger in size than ε₂ in both, and no such range is 0.05 eV wide. Within that stretch it comes nearest at 3.92 eV, where ε is 3.3 + 11i along a, 2.9 + 15i along b and −3.4 + 12i along c."]}, "run_times": {"this_property": ["r²SCAN single point with independent-particle optics (6 atoms, 672 k-points, 336-point k-mesh for the optics, 74 bands, k·p interpolation between the k-points): 61 s on 4 vCPUs (AMD EPYC)."]}}